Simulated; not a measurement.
{"formula": "RbAgCrTe3", "space_group": "P2_1/m", "property": "Bader charges", "method": {"name": "r²SCAN+rVV10, with Bader's analysis of the density", "program": "our DFT code", "known_error": "In our tests on over 100 crystals, our DFT code's and VASP's mean charges of an element differed by 0.01 e in the median, and by about 0.3 e at most, in perchlorates, where our DFT code's match a calculation with all the electrons."}, "notes": ["Sites are numbered by element in the order of the structure's list, and are given only where an element's atoms differ by 0.05 e or more.", "A Bader charge is not an oxidation state: in a salt it's usually smaller, and in an alloy it also counts how the atoms share the space.", "Our own script averages the atoms' charges, and gives any maximum of the density on a bond between two like atoms of a non-metal or metalloid to those atoms.", "Electrons between the atoms, as in an electride, count as an atom's unless the density has a maximum there.", "The values leave out spin–orbit coupling.", "The remaining notes are on the crystal's structure and ground state.", "r²SCAN+rVV10 can give a metal moments that are too large, or that the real one lacks, and can choose the wrong order."], "caution": "The crystal's structure or ground state is in some doubt; see the notes after the results.", "values": {"mean_charges_e": {"Rb": 0.78, "Ag": 0.08, "Cr": 1.01, "Te": -0.62}, "charges_of_unlike_sites_e": {"Te1": -0.69, "Te2": -0.65, "Te3": -0.53}, "mean_basin_volumes_Å3": {"Rb": 28.5, "Ag": 20.8, "Cr": 12.3, "Te": 39.1}}, "structure": {"cell": {"a": 9.012, "b": 4.042, "c": 10.668, "beta": 112.99}, "sites": [["Rb", "2e", 0.2344, 0.25, 0.2768], ["Ag", "2e", 0.0617, 0.25, 0.6021], ["Cr", "2e", 0.6736, 0.25, 0.1479], ["Te", "2e", 0.1305, 0.25, 0.8771], ["Te", "2e", 0.5409, 0.25, 0.8695], ["Te", "2e", 0.7301, 0.25, 0.4225]], "relaxed_in": "r²SCAN+rVV10", "starting_structure": "a calculated one from the Alexandria database"}, "ground_state": {"method": "r²SCAN+rVV10", "program": "our DFT code", "energy_above_hull_meV_per_atom": 34, "magnetic_order": "ferromagnetic", "kind_of_order_is_decided_in_this_method": false}, "notes_on_the_results": {"notes": ["The remaining notes are on the crystal's structure and ground state.", "The magnetic order is undecided, since the lowest states are too close to rank with confidence."]}, "run_times": {"this_property": ["Our DFT code, r²SCAN+rVV10 single point with Bader charges (12 atoms, 240 k-points, spin-polarised): 87 s on 16 vCPUs (Intel Xeon)."]}}